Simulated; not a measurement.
{"formula": "C11H14ClNO2", "space_group": "P2_1", "property": "refractive index and optical absorption", "method": {"name": "r²SCAN+rVV10 by independent particles, moved to HSE06's gap, without excitons, local fields, phonons or spin–orbit coupling", "program": "dft", "known_error": "In our tests on three crystals of molecules or rare-gas atoms the refractive index was 6 to 9% too high, partly because their relaxed cells are denser than the measured ones."}, "notes": ["Local fields, which are strong in a molecule or a molecular ion, would lower the index most along its bonds, and can halve the birefringence, though they hardly changed a carbonate's.", "The onsets rest on HSE06's gap, which is too narrow in such crystals, and leave out excitons, which lower a real edge and so take back much of that error, or reverse it. In our two tests, that gap lay 0.3 and 0.4 eV above the measured edge of absorption.", "Coordinates of k are in the reciprocal axes of the conventional cell.", "The remaining notes are on the crystal's structure and ground state.", "In a crystal of molecules, the gap in r²SCAN+rVV10 was typically 35 to 45% narrower than by G₀W₀ in our tests."], "values": {"refractive_index_at_long_wavelengths": 1.7, "electronic_permittivity": 2.89, "refractive_index_at_589_nm": 1.73, "refractive_index_at_589_nm_by_polarisation": {"at 22° from a": 1.64, "along b": 1.72, "at 42° from c": 1.83}, "birefringence_at_long_wavelengths": 0.169, "birefringence_at_589_nm": 0.187, "abbe_number": 31, "onset_of_direct_absorption_at_1_per_μm_eV": 5.23, "onset_above_band_gap_eV": 0.13, "onset_of_direct_absorption_at_10_per_μm_eV": 5.23, "direct_absorption_at_589_nm_per_μm": 0, "efficiency_of_an_ideal_solar_cell_0.5_μm_thick_by_direct_absorption_percent": 0.0}, "structure": {"cell": {"a": 10.628, "b": 4.684, "c": 11.381, "beta": 109.92}, "sites": [["C", "2a", 0.0063, 0, 0.3238], ["C", "2a", 0.1068, 0.3619, 0.7788], ["C", "2a", 0.133, 0.4396, 0.9031], ["C", "2a", 0.1354, 0.8248, 0.3536], ["C", "2a", 0.1788, 0.7757, 0.2402], ["C", "2a", 0.1832, 0.1458, 0.752], ["C", "2a", 0.2324, 0.3041, 0.9993], ["C", "2a", 0.2492, 0.9748, 0.4531], ["C", "2a", 0.2826, 0.0069, 0.847], ["C", "2a", 0.3059, 0.0879, 0.9699], ["C", "2a", 0.4565, 0.9202, 0.6272], ["H", "2a", -0.0035, 0.2115, 0.4729], ["H", "2a", 0.0242, 0.2139, 0.2937], ["H", "2a", 0.0762, 0.6112, 0.9255], ["H", "2a", 0.1036, 0.6522, 0.1687], ["H", "2a", 0.1191, 0.6172, 0.3897], ["H", "2a", 0.1658, 0.0846, 0.6559], ["H", "2a", 0.1933, 0.9782, 0.1989], ["H", "2a", 0.2546, 0.3693, 0.0954], ["H", "2a", 0.2729, 0.6579, 0.2681], ["H", "2a", 0.3182, 0.5916, 0.5314], ["H", "2a", 0.3411, 0.837, 0.8266], ["H", "2a", 0.4348, 0.1003, 0.6781], ["H", "2a", 0.476, 0.4927, 0.4207], ["H", "2a", 0.4938, 0.2537, 0.3066], ["O", "2a", 0.0282, 0.5222, 0.5654], ["O", "2a", 0.265, 0.2364, 0.4506], ["N", "2a", 0.3337, 0.8064, 0.5392], ["Cl", "2a", 0.4317, 0.9183, 0.089]], "relaxed_in": "r²SCAN+rVV10", "starting_structure": "a measured one from the Crystallography Open Database"}, "ground_state": {"method": "r²SCAN+rVV10", "program": "dft", "energy_above_hull_meV_per_atom": 189, "magnetic_order": "none"}, "notes_on_the_results": {"notes": ["Every transition is moved up by 0.83 eV, which makes the least direct gap 5.23 eV, as in HSE06. The band gap in HSE06 is 5.10 eV, and without phonons nothing is absorbed between the two.", "The transition across r²SCAN+rVV10's least direct gap, at a point near k = (0.06, 0.46, 0.45), is allowed: its Kane energy 2|p|²/m is 1.06 eV, as a mean over polarisations. Several states lie at each end, and the Kane energy is summed over those at one end.", "The polarisations' onsets lie close together: their spread, from where one reaches 1 per μm to where all do, is 0.02 eV.", "Up to 12 eV, the mean ε₂, smoothed by 0.1 eV, has peaks of 4.2 at 5.6 eV and 3.4 at 6.3 eV."]}, "run_times": {"this_property": ["HSE06 single point with band energies (58 atoms, 12 k-points, bands at 10 k-points): 63 s on 16 vCPUs (AMD EPYC).", "r²SCAN+rVV10 single point with independent-particle optics (58 atoms, 36 k-points, 18-point k-mesh for the optics, 216 bands, k·p interpolation between the k-points): 40 s on 16 vCPUs (AMD EPYC).", "r²SCAN+rVV10 single point with independent-particle optics (58 atoms, 36 k-points, 1 k-point for the optics, 86 empty bands): 47 s on 16 vCPUs (AMD EPYC).", "Together these used 40 vCPU-minutes."]}}